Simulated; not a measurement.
{"material": "amorphous Ti₀.₇Ga₀.₃O₁.₈₅ on monolayer MoTe₂", "family": "amorphous insulators on monolayer channels", "design": {"channel": "MoTe2", "host": "Ti", "guest": "Ga", "share": 0.3, "nitrogen": 0}, "what": "one periodic stack of amorphous Ti₀.₇Ga₀.₃O₁.₈₅ and monolayer MoTe₂, with two interfaces", "formula": "Ga16Mo12Ti37H8O102Te24", "method": "A stack is periodic, with one perfect trigonal prismatic sheet of 12 formula units between the two faces of a film of the insulator. The film was melted and quenched alone by the learned potential PET-MAD, with every mass set to 25 u, and four hydrogens on each face, which extra anions balance (two H₂O in an oxide). Restraints kept it within 21 Å, the anions apart, and each hydrogen on an anion near its face. That potential, with D3's dispersion, laid the sheet on the film and set the stack's height. Then r²SCAN+rVV10 relaxed its atoms for up to about eight steps at Γ, and r²SCAN at one other k-point lined up the sheet and the film's middle by the potentials at their atoms. The insulator's edges are medians over 6 cells of the glass alone, which PET-MAD quenched and r²SCAN relaxed. They are from PBE0 with 1/ε∞ of exact exchange, in one snapshot of PET-MAD's zero-point and 300 K vibrations. The sheet is cut from the 2H crystal, as r²SCAN+rVV10 relaxes that. Its edges are the free sheet's in HSE06, each moved as spin–orbit coupling moves r²SCAN's. The code is our DFT code, but for the crystal, the spin–orbit shifts and the glass's ε∞, which are VASP's.", "check_against_measurements": {"summary": "This method failed its check, against 20 barriers for holes by photoemission on MoS₂ and WS₂ of one or more layers. A change of insulator was 1.31 eV off (root mean square), where 0.5 was allowed and predicting no change gives 1.28. The values were 1.0 eV off, and the worst, one each of TiO₂ and ZnO, 2.5 eV. Three changes of channel on silica were 0.95 eV off, against 0.57. Six conduction edges by internal photoemission were from 0.4 eV too low to 1.4 eV too high. These figures are from before hydrogen was tethered to the anions in the melt. The channel's gap, which the barrier for electrons subtracts, is unchecked, as are the density, the permittivity and the bonds.", "properties": {}}, "caveats": ["The barriers rest on the dipoles of the film's faces, which the potential and the assumed amount of hydrogen set, and the standard errors leave that out. The potential feels no long-range field, and nothing keeps a film unpolarised. So a stack's barriers are for the film's middle, between faces whose own can differ by 2 eV. An insulator that is grown on a sheet may meet it quite differently, and its screening of the sheet's gap isn't included.", "A stack has a gap if r²SCAN gives it over 0.3 eV at its one k-point. The others are averaged in, and the mean is unsound if they are the majority.", "By our own rule, a cell is partly crystallised if its cations' strongest Bragg peak is over half a perfect crystal's. Glassy ones have 0.15 to 0.4 of it, and some lie between.", "The hybrid's gaps of these glasses can miss those of real films by about 2 eV either way. Silica's is 9.9 eV against a measured 8.9 (Afanas'ev and Stesmans, 2000).", "The quick quench leaves defects in some films, such as molecules of water, or silicon with under four anions."], "this_stack": {"electron_barrier_ev": 0.105, "hole_barrier_ev": 3.542, "r2scan_gap_at_one_k_point_ev": 0.647}, "mean_of_all_stacks": {"electron_barrier_ev": 0.142, "hole_barrier_ev": 3.504, "percent_with_a_gap": 100.0}, "partly_crystallised": false, "strongest_bragg_peak_of_the_cations": 0.167, "closest_pair_across_without_hydrogen": {"atoms": "Te–Ti", "angstrom": 2.98}, "hydrogens_on_no_anion": 0, "oxygens_with_two_or_more_hydrogens": 1, "quench_ps": 14.7, "structure_from_learned_potential": {"lattice_angstrom": [[12.271, 0.0, 0.0], [-6.135, 10.627, 0.0], [0.0, 0.0, 24.373]], "sites_fractional": [["Mo", 0.187, 0.6678, 0.0818], ["Te", 0.8539, 0.3331, 0.0074], ["Te", 0.8538, 0.334, 0.1548], ["Mo", 0.354, 0.0013, 0.0818], ["Te", 0.022, 0.6682, 0.0073], ["Te", 0.0196, 0.6672, 0.1557], ["Mo", 0.1883, 0.1676, 0.0818], ["Te", 0.855, 0.8353, 0.0071], ["Te", 0.8544, 0.8333, 0.1547], ["Mo", 0.3547, 0.5012, 0.0815], ["Te", 0.0216, 0.1674, 0.0079], ["Te", 0.021, 0.1678, 0.1552], ["Mo", 0.5202, 0.8338, 0.0809], ["Te", 0.1878, 0.5016, 0.008], ["Te", 0.1877, 0.5009, 0.1554], ["Mo", 0.519, 0.3329, 0.0802], ["Te", 0.1877, 0.0011, 0.0079], ["Te", 0.1867, 0.0005, 0.1559], ["Mo", 0.6875, 0.6696, 0.0803], ["Te", 0.3529, 0.3342, 0.0071], ["Te", 0.3555, 0.3347, 0.1555], ["Mo", 0.8548, 0.0009, 0.0813], ["Te", 0.5196, 0.6671, 0.007], ["Te", 0.5221, 0.6682, 0.1545], ["Mo", 0.6868, 0.1673, 0.0812], ["Te", 0.3528, 0.8338, 0.008], ["Te", 0.3543, 0.8345, 0.1553], ["Mo", 0.856, 0.501, 0.0808], ["Te", 0.5198, 0.1664, 0.0071], ["Te", 0.5209, 0.1688, 0.1551], ["Mo", 0.0212, 0.8342, 0.0812], ["Te", 0.6897, 0.5029, 0.0082], ["Te", 0.6864, 0.5001, 0.1515], ["Mo", 0.0209, 0.3342, 0.0812], ["Te", 0.688, 0.9999, 0.0078], ["Te", 0.6866, 0.0003, 0.1545], ["O", 0.3879, 0.2793, 0.6542], ["Ti", 0.0312, 0.442, 0.3633], ["O", 0.6207, 0.5799, 0.363], ["O", 0.756, 0.234, 0.7374], ["O", 0.9867, 0.7927, 0.283], ["O", 0.9495, 0.7558, 0.7268], ["Ti", 0.6968, 0.5029, 0.294], ["O", 0.5043, 0.8682, 0.7251], ["O", 0.1916, 0.1902, 0.8167], ["O", 0.3385, 0.7344, 0.6367], ["Ga", 0.7737, 0.5721, 0.6395], ["Ti", 0.4117, 0.1504, 0.6747], ["Ga", 0.3027, 0.0645, 0.4294], ["Ga", 0.5804, 0.7266, 0.8255], ["Ti", 0.3221, 0.909, 0.6137], ["Ti", 0.1119, 0.321, 0.6311], ["Ti", 0.6526, 0.8691, 0.7112], ["O", 0.4531, 0.991, 0.5618], ["Ti", 0.4547, 0.7199, 0.5937], ["O", 0.5349, 0.0845, 0.7863], ["Ti", 0.4572, 0.4446, 0.6375], ["O", 0.5376, 0.8238, 0.5359], ["O", 0.6164, 0.476, 0.6091], ["O", 0.4094, 0.364, 0.3895], ["O", 0.3306, 0.9338, 0.449], ["O", 0.4349, 0.8105, 0.4389], ["O", 0.7136, 0.3097, 0.5347], ["Ti", 0.8821, 0.43, 0.5723], ["O", 0.812, 0.9733, 0.6663], ["O", 0.8523, 0.2281, 0.4613], ["O", 0.2795, 0.3969, 0.6232], ["Ti", 0.0801, 0.4677, 0.742], ["O", 0.1984, 0.6453, 0.45], ["Ti", 0.7649, 0.3816, 0.7185], ["O", 0.6862, 0.0874, 0.3878], ["Ga", 0.1659, 0.6439, 0.6533], ["O", 0.8414, 0.6578, 0.4573], ["O", 0.8121, 0.0091, 0.5582], ["Ti", 0.3132, 0.4491, 0.5436], ["Ga", 0.492, 0.2767, 0.3601], ["O", 0.9629, 0.8835, 0.5051], ["Ti", 0.2687, 0.784, 0.4057], ["Ti", 0.77, 0.25, 0.3974], ["O", 0.6142, 0.4535, 0.4684], ["O", 0.9869, 0.1254, 0.4833], ["O", 0.2318, 0.4242, 0.7685], ["Ga", 0.4659, 0.9269, 0.4929], ["O", 0.1977, 0.6436, 0.7342], ["O", 0.1731, 0.1198, 0.5444], ["O", 0.5284, 0.9898, 0.8958], ["O", 0.444, 0.3561, 0.7909], ["O", 0.6606, 0.3225, 0.3936], ["Ti", 0.0105, 0.3322, 0.4954], ["Ga", 0.3366, 0.6148, 0.329], ["O", 0.681, 0.3656, 0.7929], ["O", 0.0961, 0.3859, 0.431], ["O", 0.7329, 0.5226, 0.7145], ["Ti", 0.8359, 0.1283, 0.615], ["O", 0.2949, 0.0448, 0.6121], ["O", 0.557, 0.3527, 0.2956], ["O", 0.9942, 0.4679, 0.509], ["O", 0.9314, 0.2217, 0.6742], ["Ti", 0.6174, 0.3957, 0.5411], ["O", 0.3292, 0.1103, 0.7404], ["O", 0.4223, 0.3642, 0.5526], ["O", 0.6766, 0.1073, 0.6278], ["O", 0.6666, 0.6057, 0.2566], ["O", 0.5346, 0.6378, 0.4727], ["O", 0.7977, 0.5252, 0.5464], ["O", 0.5796, 0.2312, 0.6955], ["O", 0.0461, 0.0438, 0.2741], ["Ti", 0.6113, 0.463, 0.8265], ["Ti", 0.9293, 0.8973, 0.3082], ["O", 0.5907, 0.3896, 0.8928], ["Ti", 0.0295, 0.8332, 0.663], ["O", 0.9189, 0.827, 0.3812], ["O", 0.1868, 0.4548, 0.3371], ["O", 0.7422, 0.7457, 0.5496], ["O", 0.3803, 0.1161, 0.3653], ["O", 0.8931, 0.2755, 0.5724], ["O", 0.1544, 0.2215, 0.378], ["O", 0.0034, 0.3069, 0.7822], ["Ga", 0.783, 0.0663, 0.4901], ["O", 0.331, 0.8423, 0.8156], ["O", 0.466, 0.5772, 0.5896], ["Ga", 0.9979, 0.6845, 0.3288], ["O", 0.7105, 0.0252, 0.7446], ["O", 0.9591, 0.9246, 0.6146], ["O", 0.1281, 0.0052, 0.4283], ["O", 0.8127, 0.4805, 0.2525], ["Ti", 0.2422, 0.378, 0.3987], ["O", 0.1106, 0.4569, 0.6693], ["O", 0.5992, 0.8016, 0.639], ["O", 0.9634, 0.0861, 0.754], ["O", 0.2559, 0.7942, 0.5533], ["O", 0.8266, 0.5737, 0.3524], ["O", 0.3046, 0.7419, 0.3411], ["Ga", 0.7299, 0.9637, 0.3734], ["O", 0.4366, 0.002, 0.6726], ["Ti", 0.615, 0.6981, 0.3075], ["O", 0.1446, 0.2314, 0.6939], ["O", 0.3826, 0.5648, 0.3954], ["O", 0.1628, 0.8022, 0.6559], ["O", 0.8142, 0.4265, 0.6418], ["O", 0.4553, 0.6335, 0.2807], ["Ti", 0.1329, 0.6555, 0.5221], ["Ti", 0.7841, 0.685, 0.7425], ["Ti", 0.4281, 0.9964, 0.8406], ["O", 0.1051, 0.7736, 0.3897], ["Ti", 0.6089, 0.1446, 0.5663], ["Ti", 0.8811, 0.7096, 0.5309], ["O", 0.6286, 0.8272, 0.883], ["O", 0.7476, 0.7112, 0.6683], ["O", 0.7403, 0.0314, 0.2912], ["Ga", 0.3846, 0.65, 0.4603], ["Ti", 0.0029, 0.0607, 0.6776], ["Ti", 0.0118, 0.8267, 0.4342], ["O", 0.3603, 0.0972, 0.857], ["Ga", 0.8658, 0.1706, 0.7453], ["O", 0.3827, 0.1635, 0.4894], ["O", 0.4695, 0.5182, 0.7056], ["O", 0.3025, 0.404, 0.4726], ["O", 0.6119, 0.8052, 0.3558], ["O", 0.922, 0.703, 0.6094], ["O", 0.8984, 0.4499, 0.4163], ["O", 0.6871, 0.7773, 0.7631], ["Ti", 0.4017, 0.496, 0.7725], ["O", 0.4231, 0.6608, 0.7884], ["Ti", 0.3343, 0.185, 0.8033], ["O", 0.3142, 0.6029, 0.5316], ["O", 0.0178, 0.1482, 0.6061], ["Ga", 0.7702, 0.8338, 0.616], ["O", 0.903, 0.0206, 0.3644], ["O", 0.0401, 0.7265, 0.5045], ["Ga", 0.6553, 0.7892, 0.4992], ["Ti", 0.7835, 0.4986, 0.4192], ["Ti", 0.5226, 0.5125, 0.4223], ["Ga", 0.0311, 0.0863, 0.4146], ["O", 0.75, 0.6145, 0.8127], ["O", 0.0556, 0.574, 0.5939], ["O", 0.522, 0.5561, 0.8348], ["O", 0.039, 0.5615, 0.3199], ["O", 0.937, 0.4704, 0.7399], ["O", 0.517, 0.2267, 0.5814], ["Ti", 0.0078, 0.0345, 0.5441], ["Ti", 0.5897, 0.0792, 0.7183], ["Ga", 0.3564, 0.7562, 0.7607], ["O", 0.7348, 0.9216, 0.452], ["Ti", 0.1148, 0.2397, 0.7678], ["O", 0.1312, 0.3593, 0.5519], ["O", 0.093, 0.9889, 0.6959], ["O", 0.6309, 0.0707, 0.5018], ["O", 0.893, 0.2968, 0.3427], ["O", 0.7751, 0.8412, 0.2795], ["Ti", 0.344, 0.1855, 0.5555], ["H", 0.7659, 0.9733, 0.2753], ["H", 0.8141, 0.1144, 0.2932], ["H", 0.0765, 0.122, 0.2937], ["H", 0.8659, 0.4548, 0.2709], ["H", 0.6468, 0.2787, 0.804], ["H", 0.5916, 0.8812, 0.8842], ["H", 0.5214, 0.373, 0.9166], ["H", 0.5987, 0.068, 0.9082]]}, "structure_after_r2scan": {"lattice_angstrom": [[12.271, 0.0, 0.0], [-6.135, 10.627, 0.0], [0.0, 0.0, 24.373]], "sites_fractional": [["Mo", 0.2208, 0.6645, 0.0811], ["Te", 0.888, 0.3296, 0.0071], ["Te", 0.8882, 0.3281, 0.1569], ["Mo", 0.3885, 0.9937, 0.0809], ["Te", 0.0536, 0.6612, 0.0071], ["Te", 0.0571, 0.6645, 0.156], ["Mo", 0.2196, 0.1636, 0.0811], ["Te", 0.8866, 0.8281, 0.0067], ["Te", 0.8883, 0.8292, 0.1562], ["Mo", 0.3908, 0.4955, 0.0809], ["Te", 0.0533, 0.1617, 0.0067], ["Te", 0.0539, 0.1623, 0.1557], ["Mo", 0.5498, 0.825, 0.08], ["Te", 0.2205, 0.4951, 0.0086], ["Te", 0.2213, 0.4953, 0.154], ["Mo", 0.5473, 0.3224, 0.0808], ["Te", 0.2191, 0.9941, 0.0083], ["Te", 0.2197, 0.9944, 0.1544], ["Mo", 0.7201, 0.6667, 0.0821], ["Te", 0.385, 0.3275, 0.0069], ["Te", 0.3856, 0.3277, 0.1559], ["Mo", 0.8909, 0.9951, 0.0811], ["Te", 0.5545, 0.6614, 0.0061], ["Te", 0.5526, 0.6634, 0.1552], ["Mo", 0.7214, 0.1663, 0.0816], ["Te", 0.3848, 0.8268, 0.0063], ["Te", 0.3874, 0.8282, 0.1555], ["Mo", 0.8931, 0.4951, 0.0827], ["Te", 0.5536, 0.1612, 0.0073], ["Te", 0.5521, 0.16, 0.1558], ["Mo", 0.0507, 0.8255, 0.0811], ["Te", 0.7233, 0.4968, 0.0113], ["Te", 0.7168, 0.491, 0.1512], ["Mo", 0.051, 0.3256, 0.0812], ["Te", 0.7218, 0.9966, 0.0088], ["Te", 0.7197, 0.9941, 0.1527], ["O", 0.3873, 0.2864, 0.6597], ["Ti", 0.0309, 0.4393, 0.3674], ["O", 0.619, 0.6014, 0.3776], ["O", 0.7465, 0.2324, 0.7395], ["O", 0.9787, 0.7954, 0.285], ["O", 0.9406, 0.7533, 0.7265], ["Ti", 0.7136, 0.5008, 0.2733], ["O", 0.4949, 0.8688, 0.7243], ["O", 0.1819, 0.1835, 0.8148], ["O", 0.3293, 0.7382, 0.6357], ["Ga", 0.7671, 0.5712, 0.6392], ["Ti", 0.402, 0.1504, 0.6744], ["Ga", 0.2905, 0.0705, 0.4239], ["Ga", 0.5748, 0.7291, 0.8261], ["Ti", 0.3115, 0.9095, 0.6127], ["Ti", 0.1043, 0.3208, 0.6318], ["Ti", 0.6422, 0.8665, 0.7106], ["O", 0.4377, 0.9947, 0.5586], ["Ti", 0.4447, 0.7204, 0.5929], ["O", 0.5231, 0.0829, 0.7842], ["Ti", 0.45, 0.4481, 0.6391], ["O", 0.5308, 0.8279, 0.5384], ["O", 0.6084, 0.4779, 0.6093], ["O", 0.4056, 0.3756, 0.3831], ["O", 0.3176, 0.9389, 0.4429], ["O", 0.4211, 0.8145, 0.4407], ["O", 0.7038, 0.3085, 0.5358], ["Ti", 0.874, 0.4303, 0.5709], ["O", 0.8023, 0.9711, 0.6654], ["O", 0.8442, 0.2303, 0.4617], ["O", 0.2724, 0.3991, 0.6247], ["Ti", 0.0664, 0.4667, 0.7423], ["O", 0.1874, 0.6448, 0.4493], ["Ti", 0.7457, 0.3738, 0.7165], ["O", 0.6769, 0.0903, 0.3896], ["Ga", 0.158, 0.6445, 0.6535], ["O", 0.83, 0.6557, 0.4568], ["O", 0.8046, 0.0132, 0.5566], ["Ti", 0.307, 0.4492, 0.544], ["Ga", 0.4906, 0.2881, 0.3558], ["O", 0.9555, 0.8839, 0.5047], ["Ti", 0.2524, 0.7821, 0.4026], ["Ti", 0.7603, 0.2533, 0.3979], ["O", 0.6004, 0.4519, 0.472], ["O", 0.9818, 0.1297, 0.484], ["O", 0.2266, 0.4219, 0.7689], ["Ga", 0.4494, 0.9389, 0.4883], ["O", 0.1895, 0.6433, 0.7334], ["O", 0.1618, 0.1172, 0.5453], ["O", 0.5327, 0.9921, 0.8905], ["O", 0.4361, 0.3581, 0.7919], ["O", 0.6459, 0.3208, 0.3964], ["Ti", 0.0037, 0.3278, 0.4958], ["Ga", 0.3331, 0.6149, 0.3301], ["O", 0.6692, 0.3641, 0.7921], ["O", 0.0932, 0.3858, 0.4336], ["O", 0.7234, 0.5203, 0.7142], ["Ti", 0.8261, 0.1279, 0.6146], ["O", 0.2845, 0.0471, 0.6131], ["O", 0.5808, 0.3576, 0.2938], ["O", 0.9874, 0.4657, 0.5097], ["O", 0.9222, 0.2209, 0.6741], ["Ti", 0.6076, 0.3955, 0.5421], ["O", 0.3223, 0.1092, 0.7404], ["O", 0.4097, 0.3607, 0.5553], ["O", 0.6664, 0.1054, 0.6273], ["O", 0.6725, 0.614, 0.2649], ["O", 0.5211, 0.6418, 0.4774], ["O", 0.79, 0.5243, 0.5468], ["O", 0.5747, 0.233, 0.6937], ["O", 0.0457, 0.0472, 0.2796], ["Ti", 0.6028, 0.4632, 0.8282], ["Ti", 0.922, 0.8994, 0.3094], ["O", 0.5886, 0.3997, 0.8949], ["Ti", 0.0187, 0.8317, 0.6629], ["O", 0.9008, 0.8238, 0.3816], ["O", 0.1836, 0.4512, 0.3385], ["O", 0.7347, 0.7478, 0.5491], ["O", 0.3701, 0.1297, 0.3607], ["O", 0.8833, 0.2742, 0.5723], ["O", 0.1475, 0.2207, 0.38], ["O", 0.9967, 0.3084, 0.7811], ["Ga", 0.7675, 0.0676, 0.4891], ["O", 0.3244, 0.8458, 0.8145], ["O", 0.4573, 0.5771, 0.5891], ["Ga", 0.9771, 0.6644, 0.3176], ["O", 0.7026, 0.025, 0.7428], ["O", 0.9488, 0.9239, 0.6145], ["O", 0.1154, 0.0026, 0.4262], ["O", 0.8836, 0.5384, 0.2537], ["Ti", 0.2442, 0.3781, 0.3972], ["O", 0.1012, 0.4558, 0.6691], ["O", 0.5895, 0.7973, 0.6398], ["O", 0.9545, 0.0877, 0.7534], ["O", 0.2443, 0.7963, 0.5522], ["O", 0.8061, 0.5619, 0.3464], ["O", 0.3018, 0.7431, 0.3413], ["Ga", 0.7209, 0.9678, 0.3715], ["O", 0.4298, 0.0041, 0.6702], ["Ti", 0.6127, 0.699, 0.3136], ["O", 0.137, 0.2308, 0.6938], ["O", 0.3725, 0.57, 0.399], ["O", 0.1535, 0.8032, 0.6553], ["O", 0.8055, 0.4262, 0.6414], ["O", 0.4534, 0.6237, 0.2858], ["Ti", 0.1226, 0.6542, 0.5213], ["Ti", 0.7749, 0.6827, 0.7428], ["Ti", 0.4223, 0.9979, 0.8417], ["O", 0.0904, 0.7697, 0.3871], ["Ti", 0.5975, 0.1454, 0.5669], ["Ti", 0.8722, 0.7094, 0.529], ["O", 0.6382, 0.8385, 0.8795], ["O", 0.74, 0.7086, 0.6682], ["O", 0.7316, 0.0367, 0.2925], ["Ga", 0.3723, 0.6555, 0.4623], ["Ti", 0.9929, 0.06, 0.6775], ["Ti", 0.0005, 0.8225, 0.4305], ["O", 0.3603, 0.1039, 0.8572], ["Ga", 0.8578, 0.1716, 0.7457], ["O", 0.3687, 0.1652, 0.4859], ["O", 0.4666, 0.5256, 0.7063], ["O", 0.3052, 0.4065, 0.4726], ["O", 0.5978, 0.8109, 0.3557], ["O", 0.9132, 0.7035, 0.6085], ["O", 0.882, 0.4512, 0.4181], ["O", 0.6785, 0.7757, 0.7619], ["Ti", 0.3961, 0.4985, 0.7732], ["O", 0.4162, 0.6629, 0.7889], ["Ti", 0.3285, 0.1858, 0.8034], ["O", 0.3023, 0.6025, 0.5331], ["O", 0.008, 0.1473, 0.6068], ["Ga", 0.7607, 0.8299, 0.6166], ["O", 0.8939, 0.0236, 0.3657], ["O", 0.0296, 0.7242, 0.5032], ["Ga", 0.6468, 0.7941, 0.5002], ["Ti", 0.7672, 0.4982, 0.4151], ["Ti", 0.5105, 0.5168, 0.4282], ["Ga", 0.0208, 0.0859, 0.4152], ["O", 0.7428, 0.614, 0.812], ["O", 0.048, 0.5752, 0.5941], ["O", 0.5167, 0.559, 0.8345], ["O", 0.0487, 0.567, 0.3295], ["O", 0.926, 0.4685, 0.7378], ["O", 0.5045, 0.226, 0.5814], ["Ti", 0.9952, 0.0321, 0.5435], ["Ti", 0.5811, 0.0764, 0.7184], ["Ga", 0.3474, 0.7564, 0.7611], ["O", 0.7248, 0.924, 0.4518], ["Ti", 0.1092, 0.2404, 0.7676], ["O", 0.1249, 0.3567, 0.5523], ["O", 0.083, 0.9884, 0.6956], ["O", 0.6176, 0.0734, 0.5013], ["O", 0.8865, 0.2996, 0.3451], ["O", 0.7666, 0.8459, 0.283], ["Ti", 0.332, 0.1821, 0.553], ["H", 0.7518, 0.9768, 0.2743], ["H", 0.8069, 0.1187, 0.2908], ["H", 0.0818, 0.1254, 0.2998], ["H", 0.9051, 0.4735, 0.2598], ["H", 0.6409, 0.2799, 0.8058], ["H", 0.5997, 0.8906, 0.8847], ["H", 0.5187, 0.369, 0.9208], ["H", 0.5804, 0.0587, 0.9168]]}, "definitions": "The barrier for holes is the channel's valence edge less the insulator's, and that for electrons is the insulator's conduction edge less the channel's. By our own rule, the glass's valence edge passes over one filled level for every 20 anions, which in oxides usually puts it 0.2 to 0.7 eV under the highest, and with nitrogen can put it further. Its conduction edge passes over up to as many empty levels that are spread over fewer than ten atoms.", "run_times": ["r²SCAN and HSE06 on the channel in our DFT code, 2 runs (3 to 12 atoms): 17 to 235 s each on 16 vCPUs (AMD EPYC, Intel Xeon).", "melt, quench and vibrations of the glass with PET-MAD, 6 runs (114 atoms): 1,503 to 3,183 s each on 4 vCPUs (AMD EPYC, Intel Xeon).", "r²SCAN relaxation of the glass in our DFT code, 6 runs (114 atoms): 190 to 636 s each on 16 vCPUs (AMD EPYC).", "levels of the glass in our DFT code, once with HSE06 and twice with dielectric-dependent PBE0, 6 runs (114 atoms): 344 to 808 s each on 16 vCPUs (AMD EPYC).", "melt and quench of the film with PET-MAD, 16 runs (163 atoms): 2,691 to 2,985 s each on 4 vCPUs (AMD EPYC).", "relaxation of the sheet on the film with PET-MAD and D3, 16 runs (199 atoms): 531 to 1,310 s each on 4 vCPUs (AMD EPYC, Intel Xeon).", "r²SCAN+rVV10 relaxation of the stack in our DFT code, 16 runs (199 atoms): 141 to 781 s each on 16 vCPUs (AMD EPYC, Intel Xeon)."]}